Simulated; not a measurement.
{"formula": "V2C", "space_group": "Pbcn", "property": "surface energy and work function", "of": {"face": "(1 1 1)", "termination": "V, with V at 0.48 Å and V at 0.72 Å beneath it as cut"}, "method": {"name": "r²SCAN on a slab", "program": "dft", "known_error": "In our r²SCAN tests, work functions were 0.2 eV too low on average and up to 0.7 (37 faces of 16 crystals), and five elements' mean surface energies within 21% of measurement; compounds' are untested."}, "notes": ["The surface stress is rough: in our test on one face of a metal, it went from 0.8 to 1.9 N/m with the mesh and the thickness.", "The cut breaks 53.6 V–V (2.68 to 2.93 Å) and 13.4 V–C (2.00 to 2.04 Å) bonds per nm², for the two new faces together.", "The slab is bare and stoichiometric. A learned potential (PET-OMat) chose its cut and starting positions, from which r²SCAN relaxed it. A reconstruction may have been missed, and no other thickness was tried.", "The remaining notes are on the crystal's structure and ground state.", "A real form can lie above another if it is made at high pressure or temperature. DFT can also misrank two forms, as r²SCAN puts rutile above anatase, and hcp Co above bcc."], "caution": "The crystal's structure or ground state is in some doubt; see the notes after the results.", "structure": {"cell": {"a": 4.511, "b": 5.738, "c": 5.002}, "sites": [["V", "8d", 0.2427, 0.1169, 0.0758], ["C", "4c", 0, 0.3746, 0.25]], "relaxed_in": "r²SCAN", "starting_structure": "a measured one from the Crystallography Open Database", "slab": {"atoms": 48, "thickness_A": 11.6, "surface_cell": {"a": 6.74, "b": 7.3, "gamma": 65.5}}}, "values": {"surface_energy_J_per_m2": 3.04, "work_function_eV": 3.58, "tensile_surface_stress_averaged_over_directions_N_per_m": 1.2, "outer_atoms_move_out_from_slab_middle_A": {"V": -0.19}}, "ground_state": {"method": "r²SCAN", "program": "dft", "energy_above_hull_meV_per_atom": 9, "magnetic_order": "none"}, "notes_on_the_results": {"notes": ["The remaining notes are on the crystal's structure and ground state.", "The crystal lies 9 meV per atom above another structure of this formula, one built by analogy with a form of Nb₂C, in space group Pnma."]}, "run_times": {"this_property": ["The learned potential PET-OMat, first guess at the structure, which DFT may not use (12 atoms): 10 s on 4 vCPUs (AMD EPYC).", "The learned potential PET-OMat, screening and relaxations of candidate slabs, 3 runs (at most 112 atoms): from 56 s (1 face) to 4.4 min (14 faces) on 16 vCPUs, summing to 6.3 min.", "r²SCAN relaxation in a fixed cell, 4 runs (cell with vacuum): from 27 s (24 atoms, 64 k-points, 6 steps) to 76 s (48 atoms, 30 k-points, 6 steps) on 16 vCPUs (AMD EPYC), summing to 2.9 min.", "r²SCAN single point, 7 runs: from 11 s (12 atoms, 1,584 k-points) to 65 s (48 atoms, 72 k-points, cell with vacuum) on 16 vCPUs, summing to 4.1 min.", "Together these used 3.5 vCPU-hours.", "These runs were for 4 cuts of its faces together."]}}